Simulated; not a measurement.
{"title": "Dissociative adsorption, on bare Pt(111): InMe₃ dissociates at its bond to Me", "sort": "dissociative adsorption", "process": "Steps of this sort occur in chemical vapour and atomic layer deposition. These molecules and this surface are one of many combinations that were calculated for comparison, and need not be a working process.", "equation": "InMe₃ → InMe₂* + Me*", "notation": "A star marks what is bound to the surface. Me is methyl.", "surface": "bare Pt(111)", "molecules": ["InMe₃, trimethylindium (TMIn)"], "series": [{"series": "on several surfaces: InMe₃ dissociates at its bond to Me", "what_changes": "the surface", "here": "bare Pt(111)"}, {"series": "on bare Pt(111): MMe₃ dissociates at its bond to Me", "what_changes": "the central atom M", "here": "In"}], "method": {"slab": "The slab was cut from the bulk crystal, with 4 atomic layers. The lowest 2 are held at the bulk's places. The cell has r²SCAN+rVV10's own lattice constants. For this record DFT relaxed all but the 32 held atoms of the slab's 64 (Pt₆₄), in a periodic cell of 11.10 by 11.10 Å at 120° (1.07 nm²) that is 25 Å high.", "dft": "Plane-wave PAW DFT in our DFT code, with a cutoff of 570 eV (around which the plane waves fade out), a 3×3 mesh of k-points centred on Γ, Gaussian smearing of 0.2 eV and a dipole correction. Each gas is one molecule in a box, at the same cutoff. Structures were converged on r²SCAN+rVV10's own forces, to 0.03 eV/Å unless a doubt says otherwise, by our optimiser, in which a learned potential only chooses the next point. Each energy is then a single point with a search for lower electronic states, magnetic ones included. The values in rev-vdW-DF2 and RPBE are such single points on r²SCAN+rVV10's structures, and not those methods' own minima or saddles. RPBE has no dispersion term, so can put a state that dispersion binds, as it does a large adsorbed molecule, far too high.", "search": "Paths were searched with the potential PET-MAD (PET-MAD-S 1.6, learned from r²SCAN without spin), with D3(BJ) added. From 4 choices of reacting atoms it relaxed 160 poses with the bonds half made, tried to climb from 24 of them to saddles, and drove the bonds from 20 other starts, and found 19 paths, repeats included. The choices were of these sorts: over one Pt atom; with the molecule's In brought to a Pt atom bonded to nine Pt, and its C to a Pt atom bonded to nine Pt. A second learned potential made 86 further searches for saddles and relaxed 200 poses of the adsorbed gas. One of the lowest paths was then tried in DFT. A lower path, or another reaction altogether, may exist. Any barrier between the gas and the path's start wasn't searched for in DFT.", "zero_point_terms": "They are harmonic, from the vibrations of 14 atoms at and around the reacting bonds, with all the others held. Each is for r²SCAN+rVV10's own states, and needn't suit a method whose value is between others."}, "known_errors": ["This sort of step missed our check against measurements. Against 10 barriers from the gas to the dissociation of H₂, CH₄ and NH₃ on elemental metals, derived from experiments, r²SCAN+rVV10 was off by 0.34 eV on average (55% of their mean size), and too low in 9. Of 24 differences over 0.3 eV between those cases, r²SCAN+rVV10 had the right sign in 24, and was off by 0.26 eV (35%) on average. Most of the references are for a rigid face, where ours relaxes. That of H₂ on Ru is on the way in from the gas, where ours is a later saddle. No precursor was checked.", "In 97 random steps of this kind, searched with one potential, a second search with twice the tries found a path more than 0.1 eV lower, or one with no barrier, in 16, where barriers averaged 0.9 eV. Three slower ones hadn't ended, and neither search can find a mechanism that wasn't among its routes.", "On our structures, mostly of non-metals, VASP's single points repeated 133 of r²SCAN+rVV10's barriers to 0.008 eV on average (1% of their mean size), and 159 reaction energies to 0.012 eV (1%). A finer k-mesh moved such values by under 0.01 eV on average (under 1%), and by 0.17 eV at most.", "Energies are electronic ones, extrapolated to no smearing, with no zero-point, thermal or entropy terms and no spin–orbit coupling. They hold for this slab and coverage, and the slab's size wasn't varied for this case."], "doubts": ["Some of these results are doubtful; see the notes after them."], "reacting_bonds": {"site_and_mechanism": "over one Pt atom (as the search began, since a pair that it drew together doesn't meet on the path)", "bonds_to_break": ["In65–C70"], "pairs_that_the_search_drew_together": ["In65–Pt60", "C70–Pt60"]}, "outcome": "No barrier was found along this path. DFT followed it downhill to the reacted state. It starts 0.55 eV below the reactants apart, with the gas's nearest atom 3.4 Å from one of the surface's.", "values": [{"quantity": "barrier from the path's start to its end", "definition": "No saddle was found, in r²SCAN+rVV10. The other methods didn't test that.", "eV": {"r²SCAN+rVV10": 0.0}}, {"quantity": "reaction energy", "definition": "The energy of the path's end less that of the reactants apart. It's negative where the step releases energy. The product is the minimum in which this path ends, and may not be the lowest.", "eV": {"r²SCAN+rVV10": -3.17, "rev-vdW-DF2": -2.74, "RPBE": -1.39}, "agreement": "The slab's 2 methods with dispersion agree on the sign, and span 0.43 eV, or 14% of r²SCAN+rVV10's value. RPBE, without dispersion, has the same sign as r²SCAN+rVV10.", "zero_point_term_to_add_eV": {"r²SCAN+rVV10": 0.05}}], "notes": ["A separate search over sites and conformers found no product of this equation alone that lies more than 0.05 eV below this path's."], "states": {"about": "All of these are r²SCAN+rVV10's, unless a key names another method. An atom's number is its place in the cell, and a bonded neighbour is any atom within about 1.3 times the sum of the covalent radii, which at a saddle can be a mere contact. Energies count from the surface before the step, with any arriving gas far away. Where a molecule has no bound empty level, its LUMO is a state of its box. A d band's centre is taken from 10 eV below the Fermi level to 5 eV above. The dipole is the whole cell's, and is positive where its positive end is on top.", "in_order": [{"state": "the surface before the step", "is": "a minimum", "bonded_neighbours_Å": {"Pt60": "9 Pt at 2.77 to 2.79"}, "bader_charges_e": {"Pt60": -0.05}, "work_function_eV": 5.82, "d_band_centres_from_the_fermi_level_eV": {"Pt60": -2.43}, "dipole_e_Å": 0.0}, {"state": "the arriving gas", "is": "a molecule of InC₃H₉", "lengths_Å": {"In65–C70": 2.17}, "bonded_neighbours_Å": {"In65": "C66 2.17, C70 2.17, C74 2.17", "C70": "H71 1.09, H72 1.09, H73 1.09, In65 2.17"}, "bader_charges_e": {"In65": 1.23, "C70": -0.38}, "homo_lumo_gap_eV": {"r²SCAN+rVV10": 4.75}}, {"state": "the path's start", "is": "no minimum, but the point from which DFT's free relaxation began, as the potential's search placed it", "energy_eV": -0.55, "lengths_Å": {"In65–C70": 2.18, "In65–Pt60": 4.2, "C70–Pt60": 3.74}}, {"state": "the path's end", "is": "a minimum", "energy_eV": -3.17, "lengths_Å": {"In65–C70": 3.42, "In65–Pt60": 3.91, "C70–Pt60": 2.05}, "bonded_neighbours_Å": {"Pt60": "C70 2.05, 9 Pt at 2.77 to 2.93", "In65": "C66 2.18, C74 2.18, Pt62 2.77, Pt57 2.83, Pt61 2.84", "C70": "H71 1.09, H73 1.09, H72 1.09, Pt60 2.05"}, "bader_charges_e": {"Pt60": 0.08, "In65": 1.16, "C70": -0.09, "sum over the atoms from the gas": 0.49}, "work_function_eV": 5.11, "dipole_e_Å": 0.41, "other_bonds_since_the_reactants": "Pt57–In65, Pt61–In65 and Pt62–In65 formed"}]}, "structures": {"about": "Positions in Å of the reacting groups and the atoms that hold them, with the vacuum along +z. The slab is periodic in its plane, so two bonded atoms may be printed a cell apart. The minima and saddles are r²SCAN+rVV10's.", "the path's start": "Pt57 5.55 6.41 12.81; Pt60 6.94 4.02 12.82; Pt61 8.33 6.41 12.81; Pt62 6.94 8.81 12.79; In65 6.66 5.08 16.87; C66 8.00 6.71 17.40; H67 8.78 6.85 16.65; H68 8.49 6.44 18.34; H69 7.46 7.64 17.54; C70 7.47 3.12 16.41; H71 6.76 2.50 15.85; H72 7.68 2.63 17.36; H73 8.41 3.19 15.85; C74 4.53 5.30 17.26; H75 4.32 4.77 18.20; H76 4.25 6.34 17.38; H77 3.92 4.84 16.48", "the path's end": "Pt57 5.53 6.39 12.81; Pt60 6.94 3.97 13.01; Pt61 8.35 6.39 12.82; Pt62 6.94 8.83 12.84; In65 6.93 7.27 15.12; C66 8.84 7.21 16.18; H67 9.55 6.55 15.68; H68 8.66 6.88 17.20; H69 9.24 8.23 16.17; C70 6.94 3.85 15.06; H71 6.89 2.80 15.34; H72 6.06 4.38 15.44; H73 7.87 4.29 15.43; C74 5.01 7.25 16.15; H75 5.19 7.12 17.22; H76 4.52 8.21 15.96; H77 4.37 6.45 15.77"}, "notes_on_the_results": {"doubts": ["The program warned of the electronic state or energy of the surface before the step (unconfirmed nonmagnetic state).", "The program warned of the electronic state or energy of the path's start (unconfirmed nonmagnetic state).", "The program warned of the electronic state or energy of the path's end (unconfirmed nonmagnetic state)."]}, "run_times": ["search for the step's paths with the learned potential PET-MAD and D3(BJ) (77 atoms): 1,623 s on 16 vCPUs (AMD EPYC).", "first guesses at the step's saddles with the learned potential PET-MAD and D3(BJ) (77 atoms): 234 s on 16 vCPUs (Intel Xeon).", "searches for saddles and their ends with a learned potential, and not DFT, 2 runs (77 atoms): 9 to 21 s each on one shared H100.", "relaxations with a learned potential, and not DFT, 2 runs (77 atoms): 29 to 39 s each on one shared H100.", "checks of the proposed structures with the learned potential PET-MAD and D3(BJ), 2 runs (77 atoms): 17 to 89 s each on 8 vCPUs (AMD EPYC).", "r²SCAN+rVV10 relaxation in our DFT code, with the learned potential PET-MAD choosing the steps, 7 runs (64 to 77 atoms): 84 to 1,852 s each on 16 vCPUs (AMD EPYC, Intel Xeon).", "r²SCAN+rVV10 single point in our DFT code, with a search for lower electronic states, 9 runs (64 to 77 atoms): 1,506 to 5,128 s each on 16 vCPUs (AMD EPYC, AMD EPYC 9755, Intel Xeon).", "r²SCAN+rVV10 relaxation of a molecule in our DFT code, with the learned potential PET-MAD choosing the steps (13 atoms): 39 s on 8 vCPUs (AMD EPYC 9755).", "r²SCAN+rVV10 single point of a molecule in our DFT code, with a search for lower electronic states (13 atoms): 86 s on 8 vCPUs (Intel Xeon).", "r²SCAN+rVV10 search for saddles and their ends in our DFT code, with the learned potential PET-MAD choosing the steps (77 atoms): 1,219 s on 16 vCPUs (Intel Xeon).", "search for the lowest product with the learned potential PET-MAD and D3(BJ) (77 atoms): 365 s on 16 vCPUs (AMD EPYC).", "rev-vdW-DF2 single point of a molecule in our DFT code, with a search for lower electronic states (13 atoms): 37 s on 8 vCPUs (Intel Xeon).", "RPBE single point of a molecule in our DFT code, with a search for lower electronic states (13 atoms): 12 s on 8 vCPUs (AMD EPYC).", "rev-vdW-DF2 single point in our DFT code, with a search for lower electronic states, 2 runs (64 to 77 atoms): 333 to 1,098 s each on 16 vCPUs (AMD EPYC, Intel Xeon).", "RPBE single point in our DFT code, with a search for lower electronic states, 2 runs (64 to 77 atoms): 292 to 675 s each on 16 vCPUs (AMD EPYC, Intel Xeon).", "r²SCAN+rVV10 force constants by finite differences in our DFT code, 2 runs (64 to 77 atoms): 145 to 2,370 s each on 16 vCPUs (AMD EPYC).", "r²SCAN+rVV10 force constants by finite differences in our DFT code (13 atoms): 627 s on 8 vCPUs (Intel Xeon)."]}